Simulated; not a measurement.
{"conductor": "Cu (fcc)", "grain_boundary": "asymmetric 52.2° boundary (3 -4 0)/(2 -11 10) (Σ75)", "guest": "O", "series": ["One O atom in each repeat of the asymmetric 52.2° boundary (3 -4 0)/(2 -11 10) (Σ75) of Cu (fcc)"], "method_of_the_energies": "Plane-wave PAW DFT in our DFT code, at 0 K, without vibrations or spin–orbit coupling. The periodic cell has 251 atoms, and two boundaries about 15 Å apart, which an inversion makes alike. r²SCAN relaxed its atoms (to 0.015 eV/Å, on a coarser mesh, and without the program's test for saddles) and its third vector. The energies are single points on a mesh of 20 k-points in the whole zone, in a single layer along the normal, with a Gaussian smearing of 0.15 eV extrapolated to none, and with the search for lower electronic states on. Those in PBEsol and RPBE are on r²SCAN's structures, scaled evenly to each method's own bulk volume. The plane waves fade out smoothly around 540 eV in r²SCAN, 510 eV in PBEsol and 510 eV in RPBE. The segregation energy is the cost of moving the guest to the boundary from the perfect crystal, so a negative one favours the boundary. In the perfect crystal the guest has the lowest of 3 forms that r²SCAN relaxed, in holes that a learned potential proposed or in an atom's place. That cell is fixed, and has 144 sites and 78 k-points. Any of the host's atoms that are gained or lost count at the bulk's energy. The clean boundary has the same cutoffs and k-points.", "method_of_the_resistance": "Landauer transmission at zero bias between two semi-infinite perfect crystals, from plane-wave PAW DFT in our DFT code, in r²SCAN, PBEsol and LAK (the meta-GGA of Lebeda, Aschebrock and Kümmel), all on one structure. The junction's potential comes from a slab of 379 atoms, with about 15 Å or more of each crystal, k-points that span 38 Å or more, a Gaussian smearing of 0.1 eV and no search for lower electronic states. Each crystal's potential comes from a bulk run of its own. The plane waves fade out smoothly around 540 eV in r²SCAN, 510 eV in PBEsol and 570 eV in LAK. The conductance per area, G, is averaged over the electrons' energies at 300 K, with the atoms at rest, and is summed over 62 inequivalent k-points in r²SCAN, on a fixed mesh of 12×10. With G₁ and G₂ the perfect crystals' ballistic conductances, the specific resistance is 1/G − (1/G₁ + 1/G₂)/2, a formula that takes the arriving electrons' directions to be randomised. 1 fΩ m² is 10⁻¹⁵ Ω m². The junction is one boundary of the periodic cell, cut midway to the next on each side, and not relaxed again. The program's second, refined self-consistent run was left out.", "structure_found_by": "The clean boundary is the lowest that r²SCAN relaxed after a search on learned potentials. The learned potential PET-MAD relaxed one O atom in each of 176 of the boundary's holes, which gave 96 unlike sites that lie within 4 Å of its plane and beside a disturbed atom. This series takes that potential's three lowest, and others spread evenly over its ranks. This one was number 13 from the lowest, and r²SCAN relaxed it, with no annealing. The guests repeat with the cell.", "tests": "For three lone O and C atoms at such boundaries in Ru and Cu, finer meshes at the boundary changed the segregation energy by at most 0.025 eV (2.5%). A finer sum over k-points, with 15 Å of each crystal in place of 11, changed the added resistance by at most 3% of itself. Thicker grains weren't tested with a guest. Without one, grains about 1.7 times as thick changed the resistance by 7% in MoSi2, by 4% in Cu and by under 2% in seven other conductors. On 15 ordered grain boundaries in 11 conductors, 25 Å of each crystal in the slab changed the resistance by at most 0.5%. As a second code, SIESTA with TBtrans repeated 21 of our smaller general boundaries and faults in PBEsol, on the same structures and by the same formula. Of those, 9 had guests, and all were drawn at random. Our DFT code's whole resistance differed from SIESTA's by a median 0.9%, and by at most 19%.", "lab_check": "We found no usable measurement of what a known amount of an impurity adds to a boundary's resistance. On elemental metals' clean boundaries this method missed its lab check, as in earlier studies, since real polycrystals resisted up to several times as much. These energies haven't been compared with measurements.", "geometry": {"chosen": "At random, from the boundaries with unlike planes on the two sides that fit a small periodic cell, are turned by over 15° and lie over 10° from a symmetric one, leaving out those near Σ3 to Σ11. It stands for a general boundary, but isn't a draw from a real film's.", "lower grain": {"plane": "(3 -4 0)", "along_x": "[4 3 1]"}, "upper grain": {"plane": "(2 -11 10)", "along_x": "[5 0 -1]"}, "disorientation_deg": 52.2, "that_smallest_equivalent_rotation's_axis_from_the_boundary's_normal_deg": 90, "sigma": 75, "largest_strain_of_either_grain_in_the_plane_percent": 0.0, "r²SCAN_lattice_constants_A": [3.576, 3.576, 3.576]}, "doubts": ["Some of these results are doubtful; see the notes after them."], "guests_per_nm2": 1.04, "segregation_energy_eV": {"r²SCAN": -1.06, "PBEsol": -1.09, "RPBE": -0.88}, "resistance": {"r²SCAN": {"specific_resistance_fOhm_m2": 0.307, "conductance_per_fOhm_m2": 0.86, "perfect_crystal's_ballistic_conductance_per_fOhm_m2": 1.17, "percent_of_channels_reflected": 26.4, "percent_that_must_reflect_for_want_of_a_channel_at_the_same_wavevector_of_this_cell": 3.0, "change_in_the_resistance_on_every_other_k_point_percent": 0.3}, "PBEsol": {"specific_resistance_fOhm_m2": 0.305, "conductance_per_fOhm_m2": 0.862, "perfect_crystal's_ballistic_conductance_per_fOhm_m2": 1.17, "percent_of_channels_reflected": 26.3, "percent_that_must_reflect_for_want_of_a_channel_at_the_same_wavevector_of_this_cell": 3.0, "change_in_the_resistance_on_every_other_k_point_percent": 0.1}, "LAK": {"specific_resistance_fOhm_m2": 0.313, "conductance_per_fOhm_m2": 0.8541, "perfect_crystal's_ballistic_conductance_per_fOhm_m2": 1.17, "percent_of_channels_reflected": 26.8, "percent_that_must_reflect_for_want_of_a_channel_at_the_same_wavevector_of_this_cell": 3.0, "change_in_the_resistance_on_every_other_k_point_percent": 0.0}}, "its_range_across_methods_as_percent_of_their_mean": 2.8, "resistivity_that_one_such_boundary_across_a_line_every_10_nm_would_add_uOhm_cm": {"r²SCAN": 3.07, "PBEsol": 3.05, "LAK": 3.13}, "the_clean_boundary": {"r²SCAN_energy_J_m2": 0.93, "specific_resistance_fOhm_m2": {"r²SCAN": 0.196, "PBEsol": 0.195, "LAK": 0.202}}, "added_resistance": {"fOhm_m2": {"r²SCAN": 0.111, "PBEsol": 0.11, "LAK": 0.112}, "as_percent_of_the_clean": {"r²SCAN": 56.5, "PBEsol": 56.1, "LAK": 55.3}, "agreement": "Every method has the resistance rise.", "fOhm_m2_on_every_other_k_point": {"r²SCAN": 0.109, "PBEsol": 0.107, "LAK": 0.11}}, "the_boundary": {"about": "In r²SCAN, against the perfect crystal with as many atoms. An atom is disturbed if its dozen or so nearest neighbours lie, as a root mean square, over 0.25 Å from their places on either side. Those counts, the distances and the holes are of the host's atoms alone. A guest's neighbours reach to 1.25 times its shortest bond to another element, allowing for the atoms' sizes.", "guests": [{"height_over_the_boundary's_plane_A": 0.2, "neighbours_A": [["Cu", 1.96], ["Cu", 2.02], ["Cu", 2.07], ["Cu", 2.14], ["Cu", 2.15], ["Cu", 2.17]], "Voronoi_volume_A3": 9.3, "Bader_charge_e": -1.12}], "the_guest_in_the_bulk": {"sort": "an added atom", "neighbours_A": [["Cu", 1.96], ["Cu", 1.96], ["Cu", 1.97], ["Cu", 1.97], ["Cu", 1.97], ["Cu", 1.97]], "Voronoi_volume_A3": 7.6, "Bader_charge_e": -1.17}, "farthest_that_a_host_atom_moved_A": 0.96, "with_the_guests": {"repeat's_area_A2": 95.9, "excess_volume_A3_per_A2": 0.28, "disturbed_atoms_per_nm2": 38.6, "thickness_of_their_layer_A": 6.4, "change_in_pairs_within_3.05_A_per_nm2": {"Cu–Cu": -13.6}, "shortest_distances_A": {"Cu–Cu": {"here": 2.3, "in_the_bulk": 2.53}}, "roomiest_hole's_distance_to_its_atoms_A": {"here": 2.04, "in_the_bulk": 1.79}}, "clean": {"repeat's_area_A2": 95.9, "excess_volume_A3_per_A2": 0.21, "disturbed_atoms_per_nm2": 38.6, "thickness_of_their_layer_A": 5.9, "change_in_pairs_within_3.05_A_per_nm2": {"Cu–Cu": -10.4}, "shortest_distances_A": {"Cu–Cu": {"here": 2.29, "in_the_bulk": 2.53}}, "roomiest_hole's_distance_to_its_atoms_A": {"here": 2.0, "in_the_bulk": 1.79}}}, "structure": {"repeat_in_the_plane_A": [[9.1162, 0.0, 0.0], [2.1037, 10.5187, 0.0]], "lower_crystal": {"fills_the_heights_below_A": -0.179, "vectors_A": [[0.7012, 3.5062, 0.0], [-8.415, 3.5062, 0.0], [-2.4544, 0.4909, 0.3576]], "atoms_A": [["Cu", 9.817, 3.506, 0.0]]}, "atoms_between_A": [["Cu", 0.696, 3.502, -0.009], ["Cu", 0.0, 0.0, 0.0], ["Cu", 1.408, 7.017, 0.009], ["Cu", 8.069, 7.504, 0.358], ["Cu", 6.658, 0.49, 0.36], ["Cu", 7.364, 3.997, 0.366], ["Cu", 5.613, 7.993, 0.71], ["Cu", 4.2, 0.979, 0.711], ["Cu", 4.906, 4.493, 0.716], ["Cu", 2.451, 4.987, 1.055], ["Cu", 3.156, 8.488, 1.069], ["Cu", 1.747, 1.466, 1.07], ["Cu", 8.406, 1.956, 1.433], ["Cu", 9.813, 8.976, 1.438], ["Cu", 9.123, 5.48, 1.442], ["Cu", 5.953, 2.46, 1.779], ["Cu", 6.667, 5.968, 1.784], ["Cu", 7.354, 9.457, 1.786], ["Cu", 4.205, 6.463, 2.129], ["Cu", 3.5, 2.951, 2.144], ["Cu", 4.9, 9.942, 2.154], ["Cu", 1.044, 3.439, 2.47], ["Cu", 2.442, 10.436, 2.5], ["Cu", 1.754, 6.963, 2.518], ["Cu", 7.722, 3.944, 2.856], ["Cu", 6.989, 0.404, 2.87], ["Cu", 8.419, 7.439, 2.873], ["Cu", 4.538, 0.901, 3.186], ["Cu", 5.951, 7.917, 3.216], ["Cu", 5.261, 4.444, 3.216], ["Cu", 2.795, 4.935, 3.534], ["Cu", 2.102, 1.378, 3.567], ["Cu", 3.492, 8.411, 3.591], ["Cu", 8.739, 1.876, 3.909], ["Cu", 9.487, 5.437, 3.961], ["Cu", 10.153, 8.907, 3.969], ["Cu", 6.302, 2.407, 4.24], ["Cu", 7.027, 5.919, 4.29], ["Cu", 7.684, 9.36, 4.294], ["Cu", 4.535, 6.404, 4.634], ["Cu", 3.861, 2.893, 4.644], ["Cu", 5.233, 9.841, 4.685], ["Cu", 1.38, 3.349, 4.893], ["Cu", 2.776, 10.357, 4.991], ["Cu", 2.096, 6.918, 5.082], ["Cu", 8.096, 3.902, 5.341], ["Cu", 7.312, 0.324, 5.391], ["Cu", 8.778, 7.382, 5.418], ["Cu", 4.867, 0.836, 5.6], ["Cu", 5.635, 4.42, 5.725], ["Cu", 6.257, 7.82, 5.757], ["Cu", 3.099, 4.838, 5.965], ["Cu", 2.48, 1.296, 6.063], ["Cu", 3.808, 8.347, 6.171], ["Cu", 9.048, 1.784, 6.372], ["Cu", 9.838, 5.385, 6.523], ["Cu", 10.459, 8.891, 6.562], ["Cu", 6.649, 2.375, 6.641], ["Cu", 7.415, 5.852, 6.804], ["Cu", 8.0, 9.282, 6.807], ["Cu", 4.699, 6.246, 7.138], ["Cu", 4.292, 2.975, 7.199], ["Cu", 1.638, 3.209, 7.246], ["Cu", 5.54, 9.797, 7.251], ["Cu", 3.084, 10.367, 7.438], ["Cu", 2.336, 6.957, 7.732], ["Cu", 8.356, 3.718, 7.824], ["Cu", 5.241, 0.806, 7.899], ["Cu", 7.67, 0.42, 8.0], ["Cu", 9.025, 7.413, 8.053], ["Cu", 6.425, 7.497, 8.248], ["Cu", 2.978, 4.707, 8.38], ["Cu", 6.149, 4.792, 8.553], ["Cu", 2.902, 1.462, 8.557], ["Cu", 3.858, 8.472, 8.966], ["Cu", 6.591, 2.436, 9.032], ["Cu", 9.806, 5.292, 9.041], ["O", 5.826, 9.053, 9.273], ["Cu", 10.525, 9.083, 9.338], ["Cu", 7.948, 9.288, 9.387], ["Cu", 0.988, 2.819, 9.467], ["Cu", 4.347, 6.125, 9.601], ["Cu", 1.089, 0.26, 9.717], ["Cu", 4.465, 3.438, 9.799], ["Cu", 7.754, 6.422, 9.951], ["Cu", 4.883, 1.054, 10.154], ["Cu", 8.028, 3.99, 10.275], ["Cu", 2.095, 6.939, 10.284], ["Cu", 8.317, 1.483, 10.43], ["Cu", 2.43, 4.507, 10.75], ["Cu", 5.715, 7.631, 10.878], ["Cu", 5.225, 10.096, 10.897], ["Cu", 2.741, 2.018, 10.973], ["Cu", 5.947, 5.066, 11.131], ["Cu", 9.154, 8.073, 11.254], ["Cu", 6.694, 0.033, 11.366], ["Cu", 6.283, 2.594, 11.454], ["Cu", 9.46, 5.579, 11.571], ["Cu", 3.379, 8.629, 11.617], ["Cu", 0.646, 3.091, 11.891], ["Cu", 3.85, 6.142, 12.014], ["Cu", 1.002, 0.617, 12.026], ["Cu", 4.175, 3.622, 12.315], ["Cu", 7.062, 9.145, 12.326], ["Cu", 7.369, 6.634, 12.462], ["Cu", 4.532, 1.118, 12.499], ["Cu", 7.684, 4.151, 12.776], ["Cu", 10.5, 9.62, 12.808], ["Cu", 1.753, 7.14, 12.882], ["Cu", 8.029, 1.63, 12.925], ["Cu", 2.08, 4.655, 13.213], ["Cu", 5.249, 7.685, 13.338], ["Cu", 4.896, 10.148, 13.344], ["Cu", 2.422, 2.17, 13.452], ["Cu", 5.582, 5.179, 13.646], ["Cu", 8.776, 8.167, 13.839], ["Cu", 6.31, 0.167, 13.881], ["Cu", 5.929, 2.69, 13.907], ["Cu", 9.105, 5.682, 14.088], ["Cu", 3.145, 8.694, 14.285], ["Cu", 9.431, 3.193, 14.381], ["Cu", 0.668, 0.691, 14.434], ["Cu", 3.494, 6.207, 14.524], ["Cu", 6.662, 9.213, 14.824], ["Cu", 3.823, 3.718, 14.828], ["Cu", 4.184, 1.22, 14.931], ["Cu", 7.003, 6.714, 14.969]], "upper_crystal": {"fills_the_heights_above_A": 15.123, "vectors_A": [[9.1162, 0.0, 0.0], [2.1037, 10.5187, 0.0], [0.3506, -2.5011, 0.1192]], "atoms_A": [["Cu", 6.994, 6.723, 15.063]]}}, "notes_on_the_results": {"doubts": ["Atoms in the middle between the two boundaries lie up to 0.2 Å from the crystal's sites, so the junction is strained where it meets the perfect crystals, and a longer cell may give other values.", "In r²SCAN and LAK: a crystal's potential in the slab strays from its bulk's by over 0.15 eV somewhere, so the slab may be too short."]}, "run_times": ["relaxations of the guest in the boundary's holes, on the learned potential PET-MAD (251 atoms): 1,063 s on 32 vCPUs (AMD EPYC).", "r²SCAN relaxation of the boundary with its guest, in our DFT code (251 atoms): 13 s on one H200.", "r²SCAN single points of the grains' perfect crystals, in our DFT code, 2 runs (1 atoms): 8 to 14 s each on one H200.", "r²SCAN relaxation of the clean boundary, in our DFT code (249 atoms): 11 s on one H200.", "relaxations of the guest in the perfect crystal's holes, on the learned potential PET-MAD (145 atoms): 118 s on 16 vCPUs (AMD EPYC).", "r²SCAN relaxation of the guest in the perfect crystal, in our DFT code, 3 runs (144 to 145 atoms): 145 to 305 s each on 16 vCPUs (AMD EPYC).", "r²SCAN single point of the perfect supercell, in our DFT code (144 atoms): 45 s on 16 vCPUs (AMD EPYC).", "r²SCAN single point of the guest in the perfect crystal, in our DFT code (145 atoms): 108 s on one H200.", "r²SCAN single point of the perfect supercell, in our DFT code (144 atoms): 127 s on one H200.", "PBEsol relaxation of the bulk, in our DFT code (1 atoms): 6 s on 16 vCPUs (AMD EPYC).", "PBEsol single point of the guest in the perfect crystal, in our DFT code (145 atoms): 56 s on one H200.", "PBEsol single point of the perfect supercell, in our DFT code (144 atoms): 35 s on one H200.", "RPBE relaxation of the bulk, in our DFT code (1 atoms): 6 s on 16 vCPUs (AMD EPYC).", "RPBE single point of the guest in the perfect crystal, in our DFT code (145 atoms): 69 s on one H200.", "RPBE single point of the perfect supercell, in our DFT code (144 atoms): 41 s on one H200.", "r²SCAN single point of the bicrystal with its guests, in our DFT code (251 atoms): 84 s on one H100.", "PBEsol single point of the bicrystal with its guests, in our DFT code (251 atoms): 51 s on one H100.", "PBEsol single points of the grains' perfect crystals, in our DFT code (1 atoms): 14 s on one H200.", "RPBE single point of the bicrystal with its guests, in our DFT code (251 atoms): 45 s on one H100.", "RPBE single points of the grains' perfect crystals, in our DFT code (1 atoms): 12 s on one H200.", "r²SCAN single point of the bicrystal, in our DFT code (249 atoms): 128 s on one H200.", "PBEsol single point of the bicrystal, in our DFT code (249 atoms): 43 s on one H200.", "RPBE single point of the bicrystal, in our DFT code (249 atoms): 45 s on one H200.", "r²SCAN transmission in our DFT code, 2 runs (378 to 379 atoms): 236 to 237 s each on one H200.", "PBEsol transmission in our DFT code, 2 runs (378 to 379 atoms): 221 to 226 s each on one H200.", "LAK transmission in our DFT code, 2 runs (378 to 379 atoms): 264 to 278 s each on one H200.", "r²SCAN relaxation of the boundary with its guests taken out again, in our DFT code (249 atoms): 25 s on one H100."]}